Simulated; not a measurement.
{"formula": "CuNpSe2", "space_group": "P2_1/c", "property": "Bader charges", "method": {"name": "r²SCAN, with Bader's analysis of the density", "program": "our DFT code", "known_error": "In our tests on over 100 crystals, our DFT code's and VASP's mean charges of an element differed by 0.01 e in the median, and by about 0.3 e at most, in perchlorates, where our DFT code's match a calculation with all the electrons."}, "notes": ["Sites are numbered by element in the order of the structure's list, and are given only where an element's atoms differ by 0.05 e or more.", "A Bader charge is not an oxidation state: in a salt it's usually smaller, and in an alloy it also counts how the atoms share the space.", "Our own script averages the atoms' charges, and gives any maximum of the density on a bond between two like atoms of a non-metal or metalloid to those atoms.", "The values leave out spin–orbit coupling.", "The remaining notes are on the crystal's structure and ground state.", "A partly filled 5f shell has several states in r²SCAN, and a calculation can end in one that is up to 0.1 eV per atom above the lowest, with another gap and another ranking of the magnetic orders.", "The ground state's moments on neptunium are the spins alone, without the orbital moments that spin–orbit coupling brings. The real moments on neptunium, and their order, may be quite different, or they may vanish.", "r²SCAN puts the filled 5f levels of neptunium too high and the empty ones too low, so the real gap may be much wider than r²SCAN's.", "With spin–orbit coupling a gap in r²SCAN is usually too narrow, so it needn't be nearer the real one than the gap without.", "r²SCAN can choose the wrong magnetic order, or give one to a crystal that really has none."], "caution": "The crystal's structure or ground state is in some doubt; see the notes after the results.", "values": {"mean_charges_e": {"Cu": 0.34, "Np": 1.77, "Se": -1.06}, "charges_of_unlike_sites_e": {"Se1": -1.0, "Se2": -1.11}, "mean_basin_volumes_Å3": {"Cu": 13.9, "Np": 21.4, "Se": 26.9}}, "structure": {"cell": {"a": 6.723, "b": 7.452, "c": 7.168, "beta": 97.39}, "sites": [["Cu", "4e", 0.0712, 0.1556, 0.0474], ["Np", "4e", 0.3065, 0.5508, 0.1942], ["Se", "4e", 0.0935, 0.6139, 0.7812], ["Se", "4e", 0.4169, 0.2229, 1.0016]], "relaxed_in": "r²SCAN", "starting_structure": "a measured one from the Crystallography Open Database"}, "ground_state": {"method": "r²SCAN", "program": "our DFT code", "energy_above_hull_meV_per_atom": 0, "magnetic_order": "ferromagnetic"}, "notes_on_the_results": {"notes": ["The remaining notes are on the crystal's structure and ground state.", "The ground state's band edges weren't searched for again with spin–orbit coupling, so its gap with that may be too wide."]}, "run_times": {"this_property": ["Our DFT code, r²SCAN single point with Bader charges (16 atoms, 128 k-points, spin-polarised): 16 min on 16 vCPUs (AMD EPYC)."]}}